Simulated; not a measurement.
{"property": "capture of carriers at a defect's level", "host": "α-quartz SiO₂", "formula": "SiO2", "space_group": "P3_221", "defect": "Al on a site of Si next to Mg on a site of Si", "symbol": "Al_Si–Mg_Si", "level": "(+1/0)", "series": ["Capture at the levels of Al_Si–Mg_Si in α-quartz SiO₂", "Capture at the (+1/0) level of Al_Si in α-quartz SiO₂, alone and with a neighbouring defect", "Capture at the (+1/0) level of Mg_Si in α-quartz SiO₂, alone and with a neighbouring defect"], "method": "Every value is calculated by DFT, and not measured, in our plane-wave PAW DFT code. Each is under its method's name: the screened hybrid HSE06; DD-r²SCAN, which is r²SCAN with a share of 1/ε∞ = 0.417 of unscreened exact exchange; the middle-range hybrid HISS; or plain r²SCAN, whose gap is too narrow. The cell has 144 sites, on r²SCAN's lattice, with one mean-value k-point and smooth cutoffs centred on 510 eV (HSE06 and HISS) and 540 eV (DD-r²SCAN and r²SCAN). Each charge's start came from a search of many sites, shapes and spins in r²SCAN and HSE06, on an earlier build. HSE06 relaxed those starts. To find two states that a downhill path joins, one charge's structure is then given the other charge and relaxed. Each method relaxed both states at those spins, and followed each along the line through the minima, with closed shells kept unpolarised. Lower electronic states were searched for at both minima's structures, and not at the other points. The points take a looser SCF tolerance than the default, which moved a test's energy by under 0.2 meV. Where the carrier leaves its orbital on the defect, the difference of the two curves is extended as a straight line. Levels have Kumagai and Oba's correction (Phys. Rev. B 89, 195205), and count from that method's own band edges. The ions beyond the cell are added, as a second vibration that a point charge displaces, to the relaxation energies, Huang–Rhys factors, light, barriers and cross-sections. Cross-sections follow Alkauskas, Yan and Van de Walle (Phys. Rev. B 90, 075202), on each method's anharmonic curves. All take HSE06's electron–phonon coupling with the bands within 26 meV of the edge, uncorrected for the cell's charge, and a point charge's Sommerfeld factor at HSE06's harmonic mean mass. That analysis is by our own code. There is no spin–orbit coupling, dispersion term, vibrational entropy or narrowing of the gap by vibrations.", "lab_check": {"result": "This kind missed most of the marks that were set before it was compared with measurements. Only its levels passed. The figures are HSE06's, mostly for Si, Ge and GaN, and no gate oxide or silicon nitride was checked.", "levels": "Passed in HSE06 and DD-r²SCAN, and missed in the other two. 55 of 57 were found, and missed by 0.13 eV on average (10% of the gap), and by up to 0.67. DD-r²SCAN's missed by 0.13, HISS's by 0.18 and r²SCAN's by 0.28. Differences within a host missed by 0.14 eV, which is 90% of their mean size, though those over 0.2 eV had the right sign in 93% of pairs. The only three in oxides (Ga₂O₃ and ZnO) were all about 0.4 eV too shallow (34 to 71% of their depth). HSE06's gaps of GaN and AlN are 8% too narrow, and the other hybrids' 5 to 16% too wide. Oxides' gaps may be further off.", "relaxation_energies": "Missed. 20 were too large by 0.17 eV on average (53% of the measured mean), as an offset and not a factor, and the other hybrids' were larger still. In GaN about 0.07 eV of that comes from how the measured ones are defined. Changes within a host were good to 28%, and those over 0.1 eV had the right sign in 96% of pairs. Ten phonon energies were 37% too low, largely as they leave out the ions beyond the cell.", "light": "Missed. All 16 energies were too low, by 0.45 eV on average (17%; DD-r²SCAN's missed by 12% and HISS's by 11%) and by up to 1.3 in ZnO, though changes over 0.2 eV within a host all had the right sign. Ten widths in GaN were within 11% on average, but their order was unreliable.", "cross_sections": "Missed badly. 30 of 44 got a value. The 16 that release under three times their relaxation energy were off by a median factor of 10, and by up to 10⁵. The other 14 were off by a median factor of about 6,000, and by up to 10¹⁰ or more, nearly all too low, as were all 7 at attractive centres.", "barriers": "Missed. The cross-sections' own had a value for only 11, which missed by 0.02 eV on average, or as much as their size. Of the 16 classical barriers on the curves, 8 were under 0.1 eV, and the rest were 0.12 to 2.3 eV. So a high barrier or a small cross-section here doesn't show that the real capture is slow."}, "known_error": "A random sample, of 69 levels of 25 defects, was repeated in HSE06 in a cell about twice as large, at one k-point. In gaps over 2 eV the levels moved by 0.3% of the gap on average, the relaxation energies by 1.5% of their mean and the barriers by 5% of theirs. In narrower gaps those were 1.3%, 7% and 27%, the last mostly in a few cases. Cross-sections typically moved under twofold, but at worst by over 10⁵ (in Ge). By the later, fuller set of those repeats, about one in nine distances between the minima, and one in seven Huang–Rhys factors, moved by 10% or more. Searching 26 crossings in all coordinates changed their barriers by about 20% of their mean, and lowered 5 by over 0.1 eV. In a small cell, VASP's HSE06 repeated 172 sums of the two relaxation energies to 0.3% of their mean in the wider gaps, and to 0.5% in the narrower. In one more it ended in another electronic state, and was 55% higher. A barrier that rests on an extended curve is rough. Searching 61 defects again, with three times the random moves, found a lower state at 7 of their 183 stable charges (4%).", "definitions": "Q is the mass-weighted distance along the straight line from the higher charge's minimum (x = 0) to the lower's (x = 1). A charge's relaxation energy is its energy at the other's structure above its own minimum. Its phonon energy is from the cell's curvature along Q about that minimum, and its Huang–Rhys factor counts the phonons in its relaxation. A barrier on the curves is the least classical energy at which the two states meet, with the carrier at its band's edge. Tunnelling or a crossing off the line can make a real activation energy far lower, and a repulsive centre's field adds to it. Marcus's is (released − λ)²/4λ, for the mean relaxation energy λ, where the two are within twofold. A capture is inverted if it releases more than the final charge's relaxation energy. Light's energies are vertical ones, between the level and that band's edge. They're given where they lie in the gap and both charges keep the carrier on the defect, and don't show that it glows. A width is at half height, for a Gaussian. It takes one vibration along the line for all those in the cell, and so is narrower than they would give wherever soft and stiff ones both take part. A cross-section is for direct capture by many phonons alone, into one final structure, and is the coefficient over √(3kT/m), with the density-of-states mass. It leaves out capture through excited or hydrogen-like states, other vibrations, Auger capture and light, so a real one can be far larger. The carrier is taken to be in its band, though many oxides trap holes by themselves. A host's atom between the sites, with an empty site beside it, has sometimes just swung aside by about 1 Å, with its bonds whole. A small v is a vacancy.", "notes_with_values_in_HSE06_unless_they_name_another_method": ["Some of these results are doubtful; see the notes after them."], "band_gap_eV": {"HSE06": 7.82, "DD-r²SCAN": 10.58, "HISS": 8.97, "r²SCAN": 6.61}, "level_above_valence_band_eV": {"HSE06": 1.18, "DD-r²SCAN": 2.97, "HISS": 1.82, "r²SCAN": 0.52}, "distance_between_the_minima_u½Å": {"HSE06": 3.31, "DD-r²SCAN": 2.59, "HISS": 2.53, "r²SCAN": 3.55}, "longest_move_of_an_atom_Å": {"HSE06": 0.36, "DD-r²SCAN": 0.28, "HISS": 0.28, "r²SCAN": 0.39}, "part_of_each_relaxation_energy_from_ions_beyond_the_cell_eV": 0.33, "states": [{"charge": 1, "net_spin_μB": 2, "structure_in_HSE06": "One Mg lies between the sites, with 5 O at 1.86 to 2.29 Å. One Al lies 0.38 Å from a 4-fold site of Si, with 4 O at 1.68 to 2.04 Å. One O lies between the sites, with 1 O at 1.30 Å and 1 Al at 2.04 Å. One O lies between the sites, with 1 Si at 1.67 Å, 1 Al at 1.76 Å and 1 Mg at 2.17 Å. A 2-fold site of O is empty, 3.48 Å from the Mg, 1.98 Å from the Al and 3.86 Å from the O. A 4-fold site of Si is empty, 1.74 Å from the Mg, 2.89 Å from the Al and 1.67 Å from the O. A 2-fold site of O is empty, 1.52 Å from the Mg, 1.57 Å from the Al and 1.67 Å from the O.", "relaxation_is_a_rough_one_from_an_extended_curve_in": "r²SCAN", "relaxation_energy_eV": {"HSE06": 1.14, "DD-r²SCAN": 1.64, "HISS": 1.56, "r²SCAN": 0.95}, "phonon_energy_meV": {"HSE06": 29, "DD-r²SCAN": 39, "HISS": 40, "r²SCAN": 23}, "Huang_Rhys_factor": {"HSE06": 30.0, "DD-r²SCAN": 36.0, "HISS": 34.0, "r²SCAN": 30.0}}, {"charge": 0, "net_spin_μB": 1, "structure_in_HSE06": "One Mg lies between the sites, with 4 O at 1.86 to 2.36 Å. One Al lies 0.39 Å from a 4-fold site of Si, with 4 O at 1.68 to 2.03 Å. One O lies between the sites, with 1 O at 1.30 Å and 1 Al at 2.03 Å. One O lies between the sites, with 1 Si at 1.65 Å, 1 Al at 1.74 Å and 1 Mg at 2.36 Å. A 2-fold site of O is empty, 3.69 Å from the Mg, 1.99 Å from the Al and 3.88 Å from the O. A 4-fold site of Si is empty, 1.58 Å from the Mg, 2.85 Å from the Al and 1.63 Å from the O. A 2-fold site of O is empty, 1.64 Å from the Mg, 1.51 Å from the Al and 1.66 Å from the O.", "relaxation_energy_eV": {"HSE06": 1.54, "DD-r²SCAN": 1.79, "HISS": 1.75, "r²SCAN": 1.17}, "phonon_energy_meV": {"HSE06": 31, "DD-r²SCAN": 46, "HISS": 46, "r²SCAN": 24}, "Huang_Rhys_factor": {"HSE06": 41.0, "DD-r²SCAN": 35.0, "HISS": 33.0, "r²SCAN": 38.0}}], "electron_capture": {"reaction": "Al_Si–Mg_Si(+1) + e⁻ → Al_Si–Mg_Si(0)", "centre": "attractive", "energy_released_eV": {"HSE06": 6.64, "DD-r²SCAN": 7.61, "HISS": 7.15, "r²SCAN": 6.09}, "barrier_rests_on_an_extended_curve_in": "HSE06, DD-r²SCAN, HISS and r²SCAN", "barrier_on_the_curves_eV": {"HSE06": "over 2.5", "DD-r²SCAN": "over 2.5", "HISS": "over 2.5", "r²SCAN": "over 2.5"}, "Marcus's_barrier_eV": {"HSE06": "over 2.5", "DD-r²SCAN": "over 2.5", "HISS": "over 2.5", "r²SCAN": "over 2.5"}, "emitted_light_eV": {"HSE06": 5.1, "DD-r²SCAN": 5.83, "HISS": 5.39, "r²SCAN": 4.92}, "its_width_at_0_K_eV": {"HSE06": 0.66, "DD-r²SCAN": 0.74, "HISS": 0.74, "r²SCAN": 0.58}, "absorbed_light_that_frees_the_carrier_eV": {"HSE06": 7.77, "DD-r²SCAN": 9.25, "HISS": 8.71}, "doubts_on_the_cross_section": "In HSE06 the capture releases over three times its relaxation energy, where one vibration gives far too little, and other routes usually take over. An attractive centre often captures much faster through its hydrogen-like states.", "direct_multiphonon_cross_section_at_300_K_cm²": {"HSE06": "under 1e-24", "DD-r²SCAN": "under 1e-24", "HISS": "under 1e-24", "r²SCAN": "under 1e-24"}, "in_HSE06": {"coupling_eV_per_u½Å": 0.053, "coupling_taken_at": "Al_Si–Mg_Si(+1)", "Sommerfeld_factor_at_300_K": 25.0}}, "hole_capture": {"reaction": "Al_Si–Mg_Si(0) + h⁺ → Al_Si–Mg_Si(+1)", "centre": "neutral", "energy_released_eV": {"HSE06": 1.18, "DD-r²SCAN": 2.97, "HISS": 1.82, "r²SCAN": 0.52}, "barrier_rests_on_an_extended_curve_in": "DD-r²SCAN, HISS and r²SCAN", "barrier_on_the_curves_eV": {"HSE06": 0.0, "HISS": 0.01, "r²SCAN": 0.05}, "Marcus's_barrier_eV": {"HSE06": 0.0, "DD-r²SCAN": 0.23, "HISS": 0.0, "r²SCAN": 0.07}, "emitted_light_eV": {"DD-r²SCAN": 1.33, "HISS": 0.26}, "its_width_at_0_K_eV": {"DD-r²SCAN": 0.71}, "absorbed_light_that_frees_the_carrier_eV": {"HSE06": 2.72, "DD-r²SCAN": 4.75, "HISS": 3.58, "r²SCAN": 1.69}, "no_cross_section": "No usable electron–phonon coupling was obtained."}, "agreement_between_methods": {"the_level_lies": {"in the gap's lower half": "HSE06, DD-r²SCAN, HISS and r²SCAN"}, "the_lower_barrier_on_the_curves_is": {"the hole's": "HSE06, DD-r²SCAN, HISS and r²SCAN"}, "the_electron's_capture_is": {"inverted": "HSE06, DD-r²SCAN, HISS and r²SCAN"}, "the_hole's_capture_is": {"inverted": "HSE06, DD-r²SCAN and HISS", "not inverted": "r²SCAN"}, "range_of_λ_among_the_hybrids_as_percent_of_its_mean": 24}, "atoms_in_HSE06": {"orbital_that_takes_the_carrier": "By Löwdin's projections at x = 0.5 and one k-point, which can make like atoms differ, it has 59% on O4 (mostly p), 21% on O5 (mostly p) and 8% on O11 (mostly p), and 2% on the half of the atoms that is furthest from the defect.", "bonds_and_near_distances_that_change_most_Å_from_+1_to_0": ["O10–Mg1 2.287 → 2.609", "O4–O5 2.65 → 2.91", "Mg1–O2 2.169 → 2.364", "O1–O4 2.94 → 3.11", "O4–Mg1 2.031 → 1.862", "O3–O4 2.73 → 2.85", "Si2–O4 1.659 → 1.560", "Si2–O12 1.610 → 1.655", "Si3–O11 1.622 → 1.590"], "columns": "atom | place at x = 0, in Å from the defect's middle | move to x = 1, in Å | moments at x = 0 and 1, in μB | Bader charges likewise", "nearest_atoms": ["Mg1 | -0.37 0.75 -1.50 | -0.22 -0.12 -0.12 | 0.01 0.01 | 1.77 1.76", "Al1 | 0.41 -0.36 1.23 | -0.02 0.03 -0.04 | 0.01 0.01 | 2.58 2.58", "O1 | -1.56 0.10 0.93 | -0.01 0.00 -0.04 | 0.52 0.52 | -0.38 -0.38", "O2 | 1.24 -0.07 -0.30 | 0.00 -0.01 -0.01 | 0.01 0.00 | -1.69 -1.70", "O3 | -2.49 -0.76 0.64 | 0.00 -0.02 -0.03 | 0.41 0.40 | -0.50 -0.51", "Si1 | 2.84 -0.08 -0.77 | -0.02 0.00 -0.01 | 0.00 0.00 | 3.34 3.34", "O4 | -1.16 -1.11 -1.72 | -0.17 0.07 -0.27 | 0.71 0.00 | -1.03 -1.65", "O5 | -2.13 1.34 -1.43 | 0.03 0.33 0.13 | 0.15 0.01 | -1.54 -1.65", "O6 | 0.73 0.88 2.31 | -0.01 0.02 -0.01 | 0.00 0.00 | -1.67 -1.67", "O7 | 0.25 -1.95 1.77 | 0.00 0.03 0.00 | 0.00 0.01 | -1.67 -1.67", "O8 | 3.91 0.00 0.42 | 0.00 0.01 -0.02 | 0.00 0.00 | -1.67 -1.68", "O9 | 0.85 0.72 -3.16 | -0.03 0.01 0.01 | 0.00 0.00 | -1.70 -1.70", "O10 | 0.79 2.71 -1.70 | 0.04 0.10 -0.05 | 0.00 0.00 | -1.69 -1.69", "Si2 | -0.56 -2.37 -2.62 | -0.05 0.07 0.05 | 0.03 0.00 | 3.33 3.33", "O11 | 0.35 -3.00 -1.47 | -0.05 -0.01 0.04 | 0.07 0.00 | -1.62 -1.68", "O12 | 0.30 -1.75 -3.83 | 0.10 -0.08 0.04 | 0.01 0.00 | -1.67 -1.68", "Si3 | 0.81 -4.37 -0.72 | -0.03 0.00 -0.01 | 0.01 0.00 | 3.35 3.35"]}, "curves_in_HSE06": {"columns": "x | Q in u½Å | the cell's energy in eV above its own minimum, of Al_Si–Mg_Si(+1) | of Al_Si–Mg_Si(0). Brackets mark a point that the curve leaves out, as one charge's electrons are changing their state there or before it, and a dash one that wasn't obtained.", "points": ["-1.38 | -4.56 | 2.613 | –", "-1.04 | -3.43 | 1.414 | –", "-0.70 | -2.32 | 0.619 | (3.206)", "-0.37 | -1.23 | 0.165 | 2.195", "0.00 | 0.00 | 0.000 | 1.205", "0.25 | 0.83 | 0.065 | 0.685", "0.50 | 1.65 | 0.244 | 0.308", "0.75 | 2.48 | 0.506 | 0.078", "1.00 | 3.31 | 0.804 | 0.000", "1.34 | 4.42 | (1.207) | 0.147", "1.67 | 5.54 | – | 0.610", "2.01 | 6.65 | – | 1.409", "2.36 | 7.80 | – | 2.608"]}, "host_crystal": {"primitive_cell_Å": ["4.9192 0.0000 0.0000", "-2.4596 4.2602 0.0000", "0.0000 0.0000 5.4160"], "supercell_matrix": [[-2, 1, 0], [-2, -3, 0], [2, 1, 2]], "nearest_image_Å": 13, "means_over_directions_in_r²SCAN": {"optical_permittivity": 2.4, "static_permittivity": 4.5, "mean_longitudinal_optical_phonon_meV": 124}, "masses_of_one_band_and_valley_in_HSE06": {"electron": {"density_of_states": 0.49, "harmonic_mean": 0.49}, "hole": {"density_of_states": 4.2, "harmonic_mean": 3.0}}}, "notes_on_the_results": {"notes_with_values_in_HSE06_unless_they_name_another_method": ["In Al_Si–Mg_Si(+1), Mg has left its site.", "The search for starts, in HSE06 or r²SCAN, met a state well under its own lowest Al_Si–Mg_Si(+1), at this charge or another, in which the host had rearranged further or another defect had formed. That state wasn't taken as a start.", "In Al_Si–Mg_Si(0), Mg has left its site.", "When the lowest Al_Si–Mg_Si(+1) was given an electron, it relaxed to a state 0.65 eV above the lowest Al_Si–Mg_Si(0).", "In HISS the carrier changes its orbital on the defect between the minima. The curves keep to one orbital, so barriers beyond that change are less sure.", "A level that involves a strongly relaxed state can depend on the cell. "]}, "run_times": ["HSE06 relaxation and search for lower electronic states in our DFT code, 4 runs (144 atoms): 23 to 41 s each on one H100.", "HSE06 in our DFT code: both charges' relaxations, the points of both curves, and the searches for lower electronic states (144 atoms): 170 s on one H100.", "HSE06 relaxation of the perfect supercell, and band edges in the primitive cell, in our DFT code (144 atoms): 15 s on one H200.", "HSE06 electron–phonon couplings with the band edges in our DFT code (144 atoms): 83 s on one H100.", "DD-r²SCAN in our DFT code: both charges' relaxations, the points of both curves, and the searches for lower electronic states (144 atoms): 367 s on one H100.", "DD-r²SCAN relaxation of the perfect supercell, and band edges in the primitive cell, in our DFT code (144 atoms): 14 s on one H200.", "HISS in our DFT code: both charges' relaxations, the points of both curves, and the searches for lower electronic states (144 atoms): 255 s on one H100.", "HISS relaxation of the perfect supercell, and band edges in the primitive cell, in our DFT code (144 atoms): 24 s on one H200.", "r²SCAN in our DFT code: both charges' relaxations, the points of both curves, and the searches for lower electronic states (144 atoms): 862 s on 32 vCPUs (AMD EPYC 9755).", "r²SCAN relaxation of the perfect supercell, and band edges in the primitive cell, in our DFT code (144 atoms): 10 s on 32 vCPUs (AMD EPYC)."]}